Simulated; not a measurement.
{"formula": "TiO2", "space_group": "C2/m", "property": "quasiparticle band gap", "method": {"name": "G₀W₀ from r²SCAN with the DFT code's correction for the incomplete basis, without phonons or spin–orbit coupling", "program": "The DFT code, with the basis correction from", "known_error": "In our tests on 28 compounds of Ti, V or Cr, G₀W₀ from r²SCAN with the basis correction and the self-energy's diagonal alone missed 9 measured band gaps by 0.3 eV on average (by 6% in the median) and by 0.9 at worst, and was too wide in 7 and too narrow in 2. It lay from 0.27 eV below to 2.61 eV above the 19 measured optical gaps, which excitons can lower, and differed from them by 32% in the median. Spin–orbit coupling was included in 24 of those tests."}, "notes": ["Excitons absorb light below this gap: by some tens of meV in a covalent semiconductor, by up to several tenths of an eV in an oxide, and by 1 to 4 eV where molecular ions or separate groups, such as NO₂⁻ or VO₄³⁻, hold them.", "Coordinates of k are in the reciprocal axes of the conventional cell."], "structure": {"cell": {"a": 12.187, "b": 3.733, "c": 6.561, "beta": 107.01}, "sites": [["Ti", "4i", 0.1007, 0, 0.2097], ["Ti", "4i", 0.1944, 0, 0.7827], ["O", "4i", 0.0583, 0, 0.8705], ["O", "4i", 0.133, 0, 0.5036], ["O", "4i", 0.264, 0, 0.1531], ["O", "4i", 0.3615, 0, 0.7942]], "relaxed_in": "r²SCAN", "starting_structure": "a calculated one from the Materials Project"}, "values": {"band_gap_eV": 4.35, "gap_type": "indirect", "valence_top_at": "near k = (0.99, 0.43, −0.48)", "conduction_bottom_at": "Γ", "least_direct_gap_eV": 4.51, "least_direct_gap_at": "near k = (0.44, 0, −0.09)", "numerical_error_eV": 0.25, "quasiparticle_weight_at_valence_top": 0.73, "quasiparticle_weight_at_conduction_bottom": 0.73, "gap_between_the_same_states_in_r²SCAN_eV": 3.2, "gap_between_the_same_states_with_bare_exchange_eV": 15.6}, "measured": ["Measured: band gap 3.0 eV (TiO2 (B), n-type).", "Measured on TiO2 (anatase, I41/amd): smallest direct gap 3.5 eV."], "ground_state": {"method": "r²SCAN", "program": "dft", "energy_above_hull_meV_per_atom": 0, "band_gap_eV": 3.2, "magnetic_order": "none"}, "notes_on_the_results": {"notes": ["On 48 k-points, with the screening and the empty bands cut off at 100 eV, G₀W₀'s gap is an unconverged 4.47 eV between the final edge states. Extrapolating the mesh, from 16 and 48 points, changes that by −0.01 eV. The DFT code's own correction for the incomplete basis, taken from two further runs on that finer mesh, one without it and one with it and with the program's own choice of bands and screening cutoff, changes it by −0.12 eV. An edge lies between the mesh's points, where the correction is interpolated. The numerical error is about ±0.25 eV, mostly from the basis. The basis's share of that error isn't measured for this crystal, but is taken as 40% of the correction, and at least 0.25 eV.", "The compact d levels of Ti converge very slowly with the basis in GW, so where they form a band edge, the gap rests on the DFT code's correction for that basis, and may be off by a few tenths of an eV. Its accuracy isn't established for Ti, where the error may be larger.", "As is usual, this G₀W₀ takes only the self-energy's diagonal, and linearises the quasiparticle equation. The weights Z are from the runs without the basis correction.", "The DFT code gives the quasiparticle levels and their correction for the basis, and our own scripts extrapolate them in k-points and interpolate them onto a denser mesh of k-points."]}, "run_times": {"this_property": ["G₀W₀@r²SCAN quasiparticle energies with their ground state (12 atoms, 16 k-points, 372 bands, 100 eV screening cutoff): 15 s on 4 vCPUs (AMD EPYC).", "G₀W₀@r²SCAN quasiparticle energies with their ground state (12 atoms, 48 k-points, 372 bands, 100 eV screening cutoff): 22 s on 16 vCPUs (AMD EPYC).", "r²SCAN single point with band energies (12 atoms, 72 k-points, bands at 13 k-points): 6 s on 4 vCPUs (AMD EPYC).", "G₀W₀@r²SCAN quasiparticle energies without the basis correction, with their ground state (12 atoms, 48 k-points, 372 bands, 100 eV screening cutoff): 5.7 min on 4 vCPUs (Intel Xeon).", "G₀W₀@r²SCAN quasiparticle energies with the basis correction, with their ground state (12 atoms, 48 k-points, 282 bands, 101 eV screening cutoff): 6.9 min on 4 vCPUs (Intel Xeon).", "Together these used 57 vCPU-minutes."]}}